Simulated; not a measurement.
{"formula": "V2Se3", "space_group": "P1", "property": "orbital make-up of the electronic states", "method": {"name": "r²SCAN, with Löwdin's projections of the states", "program": "our DFT code", "known_error": "In our tests on 61 crystals, our DFT code and VASP agreed within 0.05 eV on a centre and 1 point on a share nine times in ten, but another choice of orbitals often changes a share by 10 to 60% of itself, and typically moves a centre by 0.1 eV, or by 0.3 for an early metal's d and 0.7 for a metal's p."}, "notes": ["Our DFT code projects the states on free atoms' orbitals, made orthogonal by Löwdin's method, and our own script averages over energy, so counts and shares are approximate.", "A shell's centre is the mean energy of the middle 80% of its filled states, over all its element's atoms, and its marks are the means around their 10% and 90% points. Its count includes its share of the bonds, so a formally empty shell has one too.", "Energies are from the valence-band top, and states are counted down to −17 eV. A shell may have gaps between its marks, so its centre is a mean and needn't be a level. Weight in a distant band can pull a mark far out, and the centre too.", "The shares of the highest filled and the lowest empty state are means over any states that are degenerate with them. Those within 0.3 eV can differ, since a flatter band nearby can outweigh that state.", "The rest of the states lies in shells that aren't named, such as most elements' outer s, or in no orbital, as between the atoms. Most metals' empty p shells aren't projected on, so their neighbours' counts and shares take in part of that weight.", "These states are calculated without spin–orbit coupling, which would split Se 4p.", "The remaining notes are on the crystal's structure and ground state.", "r²SCAN can choose the wrong magnetic order, or give one to a crystal that really has none."], "caution": "The crystal's structure or ground state is in some doubt; see the notes after the results.", "structure": {"cell": {"a": 6.265, "b": 6.244, "c": 6.585, "alpha": 99.57, "beta": 102.77, "gamma": 118.08}, "sites": [["V", "1a", 0, 0, 0], ["V", "1a", 0.1214, 0.8119, 0.5112], ["V", "1a", 0.2785, 0.6845, -0.0305], ["V", "1a", 0.5907, 0.2933, 0.0326], ["Se", "1a", 0.0554, 0.4278, 0.2136], ["Se", "1a", 0.2114, 0.2447, 0.7599], ["Se", "1a", 0.392, 0.0734, 0.2671], ["Se", "1a", 0.5509, 0.9291, 0.7657], ["Se", "1a", 0.7265, 0.7437, 0.2139], ["Se", "1a", 0.864, 0.5864, 0.7277]], "relaxed_in": "r²SCAN", "starting_structure": "a calculated one from the Alexandria database"}, "values": {"filled_shells": {"V 3d": {"electrons_per_atom": 3.7, "centre_eV": -1.75, "lower_mark_eV": -4.7, "upper_mark_eV": -0.3}, "Se 4p": {"electrons_per_atom": 4.6, "centre_eV": -3.1, "lower_mark_eV": -4.9, "upper_mark_eV": -1.3}}, "shares_within_0.3_eV_of_the_valence_band_top_percent": {"V 3d": 82, "Se 4p": 15, "the rest": 2}, "shares_within_0.3_eV_of_the_conduction_band_bottom_percent": {"V 3d": 80, "Se 4p": 16, "the rest": 3}, "shares_of_the_highest_filled_state_percent": {"V 3d": 76, "Se 4p": 22, "the rest": 2}, "shares_of_the_lowest_empty_state_percent": {"V 3d": 86, "Se 4p": 11, "the rest": 3}, "other_spins_edge_below_the_valence_band_top_eV": 0.35, "other_spins_edge_above_the_conduction_band_bottom_eV": 0.53, "top_and_bottom_have_opposite_spins": false}, "ground_state": {"method": "r²SCAN", "program": "our DFT code", "energy_above_hull_meV_per_atom": 78, "magnetic_order": "ferromagnetic"}, "repeats": [{"of": "the analysis of the shells", "report": ["Our own script projected VASP's r²SCAN states of our DFT code's structure on free atoms' orbitals, made orthogonal by Löwdin's method, so counts and shares are approximate.", "Filled states per atom, of the shells that this analysis covers, with their centre, and in brackets their mean energies around the 10% and the 90% mark: V 3d, 3.7 electrons at −1.74 eV (−4.64 to −0.25); Se 4p, 4.6 electrons at −3.09 eV (−4.88 to −1.30).", "Energies are from the valence-band top, and states are counted down to −17 eV. A shell may have gaps between its marks, and a little weight in a distant band can pull either one far out."]}, {"of": "the analysis of the band edges", "report": ["Our own script projected VASP's r²SCAN states of our DFT code's structure on free atoms' orbitals, made orthogonal by Löwdin's method, so counts and shares are approximate.", "States within 0.3 eV of the valence-band top: 82% V 3d and 16% Se 4p. The highest filled state itself is 76% V 3d and 23% Se 4p.", "States within 0.3 eV of the conduction-band bottom: 80% V 3d, 17% Se 4p and 3% in other orbitals. The lowest empty state itself is 86% V 3d, 11% Se 4p and 3% in other orbitals.", "The analysis covers only V 3d and Se 4p, so any other shell, such as the s of V, counts among the other orbitals, however large its part.", "The other spin's edge lies 0.34 eV below the top and 0.53 eV above the bottom. The top and the bottom have the same spin."]}], "notes_on_the_results": {"notes": ["The remaining notes are on the crystal's structure and ground state.", "The crystal's relaxation moved far from the starting structure.", "Another structure of this formula, one built by analogy in space group P-1, lies 74 meV per atom below the crystal.", "Without a U, the gap in r²SCAN of a compound with moments on an open d shell can be several times too narrow."]}, "run_times": {"this_property": ["Our DFT code, r²SCAN single point with density of states (10 atoms, 180 k-points, 1,089-point k-mesh for the density of states, spin-polarised): 4.8 min on 16 vCPUs (Intel Xeon)."]}}